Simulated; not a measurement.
{"material": "amorphous Ti₀.₉La₀.₁O₁.₉₅ on 4H-SiC", "family": "amorphous insulators on GaN and silicon carbide", "design": {"channel": "4H-SiC", "host": "Ti", "guest": "La", "share": 0.1, "nitrogen": 0}, "what": "one cell of amorphous Ti₀.₉La₀.₁O₁.₉₅", "formula": "La4Ti31O68", "method": "Quenched from the melt with the learned potential PET-MAD, which also gave the vibrations, and relaxed with its cell in r²SCAN (our DFT code). The gap with vibrations is from one snapshot, so its difference from the gap at rest is noisy. A gap is at Γ. It passes over one filled level for every 20 anions, and up to as many empty ones that are spread over fewer than ten atoms. Our DFT code is version 0.2.0, and VASP is version 6.6.1, in our patched build r10. PET-MAD gives forces in two ways, as the gradient of its energy and by a quicker direct prediction, which needn't agree with it. This cell was quenched with the gradient, and the glasses in the method's own check against measurements with the direct forces. The optical permittivity is from r²SCAN in VASP.", "check_against_measurements": {"summary": "Barriers for holes were compared with 18 photoemission values from three groups, mostly of simple oxides on GaN. A change of insulator within one group's values was 0.63 eV off, against 1.03 eV for predicting no change, but among the metal oxides alone it was hardly better than predicting no change. Barriers for electrons failed the same check (1.6 eV off, no better than no change), and oxynitrides, the interface's own dipole and the other properties are unchecked.", "properties": {"barrier for holes": {"bar": "missed, with an error in a change of 0.63 eV, where 0.5 was allowed and predicting no change gives 1.03", "least_change_taken_as_resolved": "0.65 eV"}}, "failed": {"barrier for electrons": "an error in a change of 1.63 eV, against a bar of 0.50 and 1.60 for predicting no change"}}, "known_limit": "Against 12 measured cases on GaN and SiC, ten of this method's conduction edges were within about 0.8 eV, as often high as low. MgO's was about 3 eV too low, and that of an oxide of Al and Ti 1.5 eV too high. So a change in the barrier for electrons between insulators was no better than predicting none.", "caveats": ["By our own rule, a cell is partly crystallised if its cations' strongest Bragg peak is over half a perfect crystal's. Glassy ones have 0.15 to 0.4 of it, and some lie between.", "The hybrid's gaps of these glasses can miss those of real films by about 2 eV either way. Silica's is 9.9 eV against a measured 8.9 (Afanas'ev and Stesmans, 2000), and MgO's barriers on GaN are 2.3 eV for holes and 0.1 for electrons, against a measured 1.2 and 2.8 (Supardan and colleagues, 2019)."], "quench_ps": 14.4, "partly_crystallised": false, "density_g_cm3": 3.636, "optical_permittivity_zz": 4.356, "gap_ev": {"r2scan": 3.522, "hse06": 4.722, "dielectric_dependent_pbe0": 5.291, "dielectric_dependent_pbe0_with_vibrations": 4.847}, "cations": {"La": {"anions_around": 7.5, "median_bond_angstrom": 2.535}, "Ti": {"anions_around": 5.032, "median_bond_angstrom": 1.9}}, "largest_force_left_ev_angstrom": 0.042, "structure_from_learned_potential": {"lattice_angstrom": [[11.259, 0.0, 0.0], [0.0, 11.259, 0.0], [0.0, 0.0, 11.259]], "sites_fractional": [["La", 0.9577, 0.9922, 0.1827], ["O", 0.7248, 0.2822, 0.0702], ["Ti", 0.832, 0.8853, 0.6761], ["Ti", 0.3188, 0.5643, 0.9323], ["Ti", 0.0586, 0.8006, 0.4949], ["Ti", 0.2859, 0.3461, 0.5173], ["O", 0.3234, 0.219, 0.8361], ["O", 0.7586, 0.8967, 0.2223], ["O", 0.6777, 0.9072, 0.6353], ["O", 0.536, 0.7637, 0.4919], ["O", 0.7313, 0.7825, 0.0219], ["O", 0.4375, 0.9738, 0.6135], ["Ti", 0.1379, 0.7314, 0.7779], ["O", 0.0479, 0.1401, 0.8372], ["Ti", 0.5722, 0.2428, 0.6066], ["O", 0.5918, 0.1242, 0.7032], ["O", 0.5832, 0.707, 0.2234], ["Ti", 0.473, 0.6145, 0.5227], ["O", 0.4052, 0.4503, 0.5717], ["Ti", 0.3363, 0.2772, 0.9957], ["La", 0.6548, 0.6395, 0.8797], ["Ti", 0.4316, 0.7369, 0.1823], ["O", 0.1166, 0.5972, 0.2286], ["O", 0.3005, 0.502, 0.7846], ["O", 0.4901, 0.5181, 0.8938], ["O", 0.1393, 0.8069, 0.6338], ["Ti", 0.7897, 0.2593, 0.4238], ["O", 0.0782, 0.6536, 0.4424], ["O", 0.5291, 0.6059, 0.6806], ["O", 0.5079, 0.8299, 0.8151], ["O", 0.9831, 0.7998, 0.1036], ["Ti", 0.4622, 0.8961, 0.4556], ["O", 0.7686, 0.3882, 0.3263], ["O", 0.7791, 0.4819, 0.8279], ["Ti", 0.2646, 0.2238, 0.2702], ["Ti", 0.737, 0.6927, 0.1774], ["O", 0.9254, 0.3962, 0.15], ["O", 0.2977, 0.9728, 0.9034], ["O", 0.1968, 0.4518, 0.4134], ["Ti", 0.5671, 0.2355, 0.1], ["Ti", 0.9052, 0.7899, 0.9439], ["O", 0.6214, 0.0757, 0.143], ["Ti", 0.6807, 0.0193, 0.2871], ["O", 0.0335, 0.3964, 0.9384], ["O", 0.9294, 0.3748, 0.7154], ["Ti", 0.2155, 0.1076, 0.8562], ["O", 0.5742, 0.9998, 0.4039], ["O", 0.3537, 0.6185, 0.2547], ["O", 0.5742, 0.3752, 0.1967], ["O", 0.0423, 0.8301, 0.8639], ["Ti", 0.0459, 0.2989, 0.0676], ["Ti", 0.2304, 0.5983, 0.367], ["O", 0.3216, 0.6645, 0.4852], ["O", 0.3793, 0.3312, 0.3501], ["O", 0.0893, 0.8889, 0.3527], ["O", 0.2089, 0.0654, 0.2322], ["O", 0.9094, 0.836, 0.5414], ["Ti", 0.651, 0.937, 0.0298], ["O", 0.9111, 0.6303, 0.946], ["O", 0.6409, 0.9956, 0.8876], ["O", 0.5927, 0.3637, 0.7143], ["Ti", 0.9562, 0.4999, 0.8413], ["Ti", 0.7582, 0.41, 0.1538], ["O", 0.0506, 0.5961, 0.7534], ["O", 0.8125, 0.7809, 0.796], ["O", 0.7138, 0.553, 0.0844], ["O", 0.1415, 0.305, 0.2132], ["O", 0.405, 0.8629, 0.2947], ["O", 0.4036, 0.6928, 0.0203], ["Ti", 0.2408, 0.9239, 0.2914], ["O", 0.8375, 0.6314, 0.2764], ["Ti", 0.1199, 0.7054, 0.112], ["La", 0.025, 0.2093, 0.6278], ["O", 0.1786, 0.3345, 0.6258], ["Ti", 0.901, 0.0988, 0.8898], ["O", 0.7595, 0.2574, 0.5928], ["Ti", 0.4549, 0.4731, 0.7392], ["O", 0.9587, 0.1649, 0.0572], ["O", 0.803, 0.1158, 0.3326], ["O", 0.5046, 0.261, 0.9636], ["Ti", 0.5666, 0.9648, 0.7293], ["O", 0.3877, 0.2165, 0.1504], ["O", 0.2013, 0.0783, 0.6774], ["Ti", 0.3095, 0.0831, 0.5638], ["O", 0.8627, 0.9694, 0.989], ["O", 0.2308, 0.1877, 0.4424], ["O", 0.8003, 0.2188, 0.851], ["O", 0.407, 0.2178, 0.5816], ["O", 0.8859, 0.0235, 0.7333], ["O", 0.2959, 0.9598, 0.4499], ["O", 0.2316, 0.8169, 0.158], ["La", 0.9763, 0.4799, 0.3396], ["O", 0.1663, 0.6318, 0.9797], ["O", 0.5013, 0.8841, 0.0536], ["Ti", 0.5309, 0.3846, 0.3514], ["O", 0.2935, 0.7345, 0.8278], ["O", 0.9441, 0.2883, 0.4457], ["O", 0.6033, 0.2615, 0.4357], ["Ti", 0.7727, 0.3373, 0.7486], ["O", 0.3005, 0.4292, 0.0217], ["O", 0.1892, 0.1971, 0.0073], ["Ti", 0.3887, 0.8375, 0.9198], ["O", 0.5561, 0.5297, 0.4124]]}, "structure_after_r2scan": {"lattice_angstrom": [[11.271, 0.273, -0.058], [0.273, 11.335, 0.07], [-0.058, 0.07, 11.186]], "sites_fractional": [["La", 0.9507, 0.99, 0.1837], ["O", 0.7239, 0.2792, 0.0717], ["Ti", 0.8335, 0.885, 0.6765], ["Ti", 0.3249, 0.564, 0.9342], ["Ti", 0.0553, 0.8016, 0.493], ["Ti", 0.2887, 0.3469, 0.5204], ["O", 0.3245, 0.2136, 0.8372], ["O", 0.7531, 0.8974, 0.2236], ["O", 0.6776, 0.9006, 0.636], ["O", 0.5329, 0.7586, 0.4977], ["O", 0.7323, 0.7837, 0.024], ["O", 0.4405, 0.9759, 0.617], ["Ti", 0.137, 0.7279, 0.7809], ["O", 0.0464, 0.1341, 0.8377], ["Ti", 0.5752, 0.2437, 0.603], ["O", 0.607, 0.1187, 0.6877], ["O", 0.5814, 0.7054, 0.2284], ["Ti", 0.4703, 0.6124, 0.5219], ["O", 0.4072, 0.4467, 0.5747], ["Ti", 0.3345, 0.2779, 0.9933], ["La", 0.6523, 0.6466, 0.8777], ["Ti", 0.4273, 0.7345, 0.1872], ["O", 0.1199, 0.5935, 0.2241], ["O", 0.3044, 0.5039, 0.7868], ["O", 0.4937, 0.5198, 0.8968], ["O", 0.1337, 0.804, 0.6341], ["Ti", 0.7937, 0.2586, 0.4206], ["O", 0.0745, 0.6567, 0.4353], ["O", 0.5285, 0.6021, 0.681], ["O", 0.5108, 0.829, 0.8149], ["O", 0.9854, 0.7989, 0.104], ["Ti", 0.4639, 0.8958, 0.4596], ["O", 0.7683, 0.3884, 0.3243], ["O", 0.7796, 0.4889, 0.8229], ["Ti", 0.2662, 0.2254, 0.2697], ["Ti", 0.7325, 0.6894, 0.1761], ["O", 0.9206, 0.3918, 0.146], ["O", 0.2935, 0.9715, 0.9093], ["O", 0.1955, 0.4535, 0.4153], ["Ti", 0.5675, 0.2395, 0.0978], ["Ti", 0.9034, 0.7865, 0.9452], ["O", 0.6159, 0.0774, 0.1444], ["Ti", 0.6778, 0.0208, 0.2909], ["O", 0.0329, 0.3941, 0.9369], ["O", 0.9317, 0.3812, 0.712], ["Ti", 0.2154, 0.1082, 0.8589], ["O", 0.5709, 0.9981, 0.4051], ["O", 0.3554, 0.6156, 0.2574], ["O", 0.5693, 0.3774, 0.1936], ["O", 0.0377, 0.828, 0.8623], ["Ti", 0.0433, 0.2936, 0.0661], ["Ti", 0.2271, 0.5982, 0.3668], ["O", 0.317, 0.6628, 0.4858], ["O", 0.3777, 0.3311, 0.3495], ["O", 0.0891, 0.8969, 0.356], ["O", 0.2164, 0.0691, 0.2342], ["O", 0.9052, 0.8397, 0.5359], ["Ti", 0.6443, 0.9385, 0.0344], ["O", 0.9109, 0.628, 0.9497], ["O", 0.6336, 0.9993, 0.8894], ["O", 0.5954, 0.3591, 0.7171], ["Ti", 0.9567, 0.5019, 0.8382], ["Ti", 0.7545, 0.4085, 0.1525], ["O", 0.0519, 0.5956, 0.7534], ["O", 0.8125, 0.7806, 0.7968], ["O", 0.7083, 0.5531, 0.0831], ["O", 0.1382, 0.3078, 0.2133], ["O", 0.4048, 0.8611, 0.2994], ["O", 0.4045, 0.695, 0.0225], ["Ti", 0.2419, 0.9264, 0.2964], ["O", 0.8391, 0.6266, 0.273], ["Ti", 0.1253, 0.7073, 0.1124], ["La", 0.0273, 0.214, 0.629], ["O", 0.1815, 0.3336, 0.6279], ["Ti", 0.8998, 0.0959, 0.8885], ["O", 0.7663, 0.2666, 0.589], ["Ti", 0.46, 0.4727, 0.7422], ["O", 0.9607, 0.1603, 0.0577], ["O", 0.8016, 0.1123, 0.3326], ["O", 0.5028, 0.2684, 0.9603], ["Ti", 0.5701, 0.9654, 0.7316], ["O", 0.3885, 0.2187, 0.1487], ["O", 0.2047, 0.0821, 0.6792], ["Ti", 0.3121, 0.087, 0.5653], ["O", 0.8594, 0.97, 0.9892], ["O", 0.2351, 0.1915, 0.4421], ["O", 0.8042, 0.2249, 0.8483], ["O", 0.411, 0.2166, 0.5827], ["O", 0.8803, 0.0223, 0.734], ["O", 0.297, 0.9618, 0.4547], ["O", 0.2321, 0.8155, 0.1655], ["La", 0.9807, 0.4735, 0.3324], ["O", 0.1705, 0.6387, 0.9757], ["O", 0.5, 0.8843, 0.054], ["Ti", 0.5263, 0.3842, 0.3489], ["O", 0.296, 0.7373, 0.8247], ["O", 0.9492, 0.2802, 0.4383], ["O", 0.6056, 0.2593, 0.4313], ["Ti", 0.7748, 0.3448, 0.7454], ["O", 0.3004, 0.4303, 0.022], ["O", 0.189, 0.1997, 0.0071], ["Ti", 0.3885, 0.835, 0.9173], ["O", 0.5543, 0.5248, 0.4136]]}, "run_times": ["r²SCAN and HSE06 on the channel's crystal in our DFT code (8 atoms): 8 s on 16 vCPUs (Intel Xeon).", "melt and quench of the insulator on the channel with PET-MAD, 10 runs (283 atoms): 866 to 1,458 s each on 16 vCPUs (AMD EPYC, Intel Xeon).", "r²SCAN relaxation of the stack in our DFT code, 10 runs (379 atoms): 269 to 809 s each on 16 vCPUs (Intel Xeon).", "melt, quench and vibrations of the glass with PET-MAD, on its energy's gradient, 6 runs (103 atoms): 3,712 to 4,238 s each on 4 vCPUs (AMD EPYC).", "r²SCAN relaxation of the glass in our DFT code, 6 runs (103 atoms): 164 to 595 s each on 16 vCPUs (AMD EPYC, Intel Xeon).", "levels of the glass in our DFT code, once with HSE06 and twice with dielectric-dependent PBE0, 6 runs (103 atoms): 295 to 743 s each on 16 vCPUs (AMD EPYC, Intel Xeon)."]}